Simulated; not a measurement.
{"formula": "Li3RhO3", "space_group": "R-3", "property": "relaxed structure and formation energy", "method": {"name": "r²SCAN", "program": "dft", "known_error": "On oxides and halides in our tests, it missed measured formation enthalpies by 0.07 eV per atom and volumes by 1% on average. Its competing phases and elements may have used any of our builds. Put on one zero, their energies agreed within 0.13 meV per atom in nine of ten, but about one magnetic run in fifty ended in another state."}, "notes": ["A learned potential took the relaxation's first steps, and DFT finished it. No distortion of lower symmetry was looked for, except any that an order of spins or orbitals brings, so the crystal may be unstable against one.", "The hull is built from a list of measured and predicted phases of these elements, in the same method. Most of those were relaxed by a learned potential and then loosely by DFT, which in a few left the potential's cell as it was.", "In our tests the cohesive energies of 22 transition metals missed by 0.4 eV per atom on average, and a compound carries its elements' errors in proportion.", "The formation energy is relative to bcc Li, fcc Rh and O₂ molecules.", "Our list of phases has no other structure of this formula, so none was compared.", "In our tests on compounds of Rh, Ir, Pd, Pt or Au with oxygen or a halogen, the gap in r²SCAN was typically 30 to 50% narrower than HSE06's, which may itself be too wide."], "values": {"formation_energy_eV_per_atom": -1.634, "energy_above_hull_meV_per_atom": 33, "cohesive_energy_eV_per_atom": 4.3, "band_gap_eV": 2.05, "gap_is_direct": false, "least_direct_gap_eV": 2.11, "density_g_per_cm3": 4.56, "volume_Å3_per_atom": 8.92, "magnetic_order": "none", "dimensions_of_bonding": 3, "is_polar": false, "nearest_neighbours_Å": {"Li–O": 1.87, "Rh–O": 2.07}, "neighbours": {"Li": "4 O at 1.87 to 2.02 Å, 3 Li (1 at 2.36 and 2 at 2.49 Å) and 1 Rh at 2.49 Å", "Rh": "6 O (3 at 2.07 and 3 at 2.12 Å) and 3 Li at 2.49 Å [RhO₆ octahedron, angles 81 to 94°]", "O": "4 Li at 1.87 to 2.02 Å and 2 Rh at 2.07 and 2.12 Å"}, "shortest_distances_of_other_pairs_Å": {"Rh–Rh": 3.18}, "lowest_mixture_of_other_formulas": [{"formula": "Li23Rh17O40", "space_group": "P-1", "share_of_atoms": 0.602, "formation_energy_eV_per_atom": -1.508, "structure_is_by_analogy": true}, {"formula": "Li2O", "space_group": "Fm-3m", "share_of_atoms": 0.384, "formation_energy_eV_per_atom": -1.982, "structure_is_from": "the Materials Project"}, {"formula": "Rh", "share_of_atoms": 0.015}], "energy_above_that_mixture_meV_per_atom": 33}, "structure": {"cell": {"a": 5.512, "c": 14.247}, "sites": [["Li", "18f", 0.0127, 0.2929, 0.1116], ["Rh", "6c", 0, 0, 0.3341], ["O", "18f", 0.0092, 0.3711, 0.9195]], "relaxed_in": "r²SCAN", "before_relaxation": {"source": "a calculated one from the Alexandria database", "space_group": "R-3", "cell": {"a": 5.622, "c": 14.37}, "sites": [["Li", "18f", 0.0125, 0.2926, 0.1106], ["Rh", "6c", 0, 0, 0.3341], ["O", "18f", 0.0093, 0.372, 0.9198]]}}, "notes_on_the_results": {"notes": ["Through its 4 O, Li shares edges with 3 Li and 2 Rh, and corners with 6 Li (Li–O–Li 93 to 130°) and 4 Rh. Through its 6 O, Rh shares edges with 6 Li and 3 Rh, and corners with 12 Li.", "The relaxed crystal is itself among the listed phases, one from Alexandria.", "No moments survive from a start with parallel spins.", "The band gap is indirect, from the zone-boundary point k = (0.5, 0, 0.5) to the zone-boundary point k = (0, 0.5, 1). The least direct gap lies at the zone-boundary point k = (0, 0.5, 1). Here k is in the reciprocal axes of the conventional cell."]}, "run_times": {"relaxation_and_ground_state": ["The learned potential PET-MAD, first guess at the structure, which DFT may not use (14 atoms): 13 s on 4 vCPUs (AMD EPYC).", "r²SCAN single point, 2 runs (14 atoms): 6 s (4×4×4 k-mesh, spin-polarised) and 16 s (7×7×7 k-mesh) on 4 vCPUs.", "r²SCAN relaxation (14 atoms, 4×4×4 k-mesh, 6 steps): 12 s on 4 vCPUs (Intel Xeon).", "r²SCAN single point with band energies, 3 runs (14 atoms, 4×4×4 k-mesh): from 6 s (bands at 37 k-points) to 10 s (bands at 90 k-points) on 4 vCPUs (Intel Xeon), summing to 23 s.", "Together these used 4.7 vCPU-minutes."]}}